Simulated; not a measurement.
{"material": "amorphous Si₄₃Se₅₇", "nominal_atomic_percent": {"Se": 57.0, "Si": 43.0}, "how_its_cells_were_made": "A learned potential (a NEP) cooled 6 melts of about 100 atoms (starting temperature 1200 K) at 0.7 K/ps, under 0.3 GPa, and another, PET-MAD, annealed them. VASP, in r²SCAN+rVV10 without spin, then relaxed each glass's atoms and volume at 0 K. The melts were cooled under a load, which was chosen to bring six trial glasses near their measured densities. So fast a quench leaves more disorder than a real glass has, and the composition may really crystallise or unmix.", "cell": "Number 6 of 6. One cell's values scatter about the glass's.", "atoms_in_the_cell": {"Se": 57, "Si": 43}, "structure": {"method": "A learned potential's quench, last relaxed in r²SCAN+rVV10 by our DFT code.", "cubic_cell_side_angstrom": 14.186, "positions_angstrom": {"Se": [[11.63, 10.97, 7.35], [3.79, 11.84, 3.16], [4.19, 12.48, 13.02], [9.93, 10.84, 3.97], [10.24, 3.33, 12.59], [12.15, 8.18, 5.35], [13.04, 6.21, 12.44], [12.44, 8.23, 9.57], [7.4, 2.16, 1.02], [11.97, 0.17, 2.11], [9.53, 13.73, 8.68], [3.32, 1.48, 14.1], [12.31, 4.01, 1.75], [9.65, 6.12, 10.33], [2.72, 4.66, 8.72], [8.99, 6.85, 3.83], [0.93, 12.62, 0.88], [1.44, 5.55, 0.92], [5.03, 7.1, 6.51], [2.0, 8.87, 2.4], [11.76, 8.25, 1.7], [7.1, 11.05, 12.35], [9.34, 5.85, 0.31], [4.32, 4.75, 12.86], [1.16, 10.7, 5.52], [0.96, 1.39, 8.83], [14.0, 3.18, 12.74], [10.4, 3.02, 8.73], [6.33, 11.75, 7.9], [5.01, 0.94, 3.89], [11.97, 0.12, 11.47], [6.99, 12.66, 1.61], [6.86, 1.65, 7.17], [1.13, 13.98, 11.68], [1.96, 6.11, 4.78], [8.0, 9.19, 1.02], [1.04, 2.62, 5.6], [12.11, 0.13, 5.97], [8.26, 0.32, 11.81], [4.32, 9.39, 9.58], [1.41, 8.8, 11.6], [1.3, 8.11, 7.78], [1.24, 11.57, 9.08], [1.04, 1.66, 2.17], [7.22, 7.46, 11.77], [4.51, 8.57, 14.02], [8.03, 5.31, 7.03], [10.38, 11.91, 14.08], [4.77, 6.06, 2.43], [4.41, 1.01, 10.41], [8.79, 8.86, 7.25], [7.06, 3.79, 10.18], [13.53, 4.92, 7.92], [3.19, 13.75, 6.51], [10.53, 8.99, 12.51], [6.53, 9.82, 4.53], [6.99, 3.76, 3.89]], "Si": [[14.17, 7.25, 10.74], [10.34, 14.13, 0.55], [4.77, 0.52, 12.57], [13.65, 1.07, 12.78], [2.52, 6.63, 2.63], [1.04, 3.36, 7.78], [7.33, 7.51, 5.84], [6.57, 9.02, 13.24], [2.9, 9.97, 4.23], [2.15, 2.01, 10.89], [0.38, 3.84, 2.08], [10.84, 3.88, 5.4], [8.21, 11.41, 0.15], [9.13, 1.45, 7.48], [5.17, 6.34, 0.19], [6.64, 11.88, 5.65], [10.0, 8.01, 0.3], [10.52, 12.86, 6.8], [4.46, 10.49, 7.59], [11.32, 6.96, 3.62], [2.37, 13.65, 13.63], [4.69, 13.07, 4.88], [6.8, 1.6, 13.07], [12.34, 4.87, 3.91], [8.82, 0.48, 4.12], [13.86, 0.37, 0.84], [10.43, 9.63, 5.9], [11.39, 7.24, 11.3], [10.41, 1.58, 5.46], [0.99, 6.15, 8.93], [6.95, 1.66, 4.86], [9.29, 3.89, 10.61], [8.77, 4.79, 4.92], [7.3, 5.87, 13.44], [2.05, 9.45, 9.51], [8.88, 12.54, 5.13], [2.48, 11.67, 7.16], [10.5, 5.23, 7.46], [6.46, 3.89, 12.41], [0.45, 4.45, 4.33], [4.63, 9.14, 5.66], [10.26, 1.03, 12.63], [8.41, 0.28, 1.81]]}}, "density": {"method": "The volume that VASP's r²SCAN+rVV10 gave after the learned potential's quench.", "known_error": "It was about 4% under the measured density in 32 chalcogenide glasses and films.", "g_per_cm3": 3.32}, "thermal_conductivity": {"method": "Calculated by the harmonic theory of Allen and Feldman, in r²SCAN+rVV10 without spin, by our plane-wave PAW DFT code. That relaxed the cell's atoms again at its volume, to 0.003 eV/Å, and found its force constants by perturbation theory, at 300 eV and Γ. They were interpolated to 4×4×4 wavevectors, with the long-ranged forces of the Born charges. A mode's diffusivity sums its couplings to the others by the heat flux, and we gave that sum's delta function a Gaussian's standard deviation of 0.56 meV, which is four spacings of the lower half of the modes. The modes have Bose–Einstein statistics, and the structure is frozen at every temperature. Anharmonicity, the long free paths of sound waves, any electrons' heat and a film's interfaces are left out.", "known_error": "It usually reads low, and it failed its check on changes. For about 35 chalcogenide glasses and films at room temperature, it gave a median of about 0.75 of the measured value, and 0.6 to 1.15 for eight in ten. Most bulk selenides read about 0.7, as did Ge₂Sb₂Te₅, the best-measured film, while one laboratory's films and two Te-rich glasses mostly read high. It followed the changes among bulk Ge–Ga–Se glasses, but among like tellurides it did worse than assuming none. Other temperatures are unchecked, and many such glasses soften or crystallise below 600 K.", "at_300_k_w_per_m_k": 0.172, "along_x_y_and_z_at_300_k_w_per_m_k": [0.171, 0.203, 0.142], "by_temperature_w_per_m_k": {"100 K": 0.135, "150 K": 0.152, "200 K": 0.162, "250 K": 0.168, "300 K": 0.172, "400 K": 0.176, "500 K": 0.179, "600 K": 0.18}}, "dielectric_response": {"method": "Perturbation theory in r²SCAN+rVV10 by our DFT code, on one shifted k-point, with the ions' part from the harmonic modes at Γ. One soft mode can dominate that part in a cell.", "known_error": "These weren't checked against measurements, and defect levels in a quenched cell's gap can inflate them. In 99 chalcogenide cells the electronic constant was a median 6% above that of a method in VASP, and the static one 9%.", "electronic_dielectric_constant": 5.96, "static_dielectric_constant": 8.19, "mean_born_charges_e": {"Se": -1.24, "Si": 1.65}}, "run_times": ["r²SCAN+rVV10 relaxation, perturbation theory with a field and Allen–Feldman sums in our DFT code (100 atoms): 741 s on 16 vCPUs (AMD EPYC)."]}